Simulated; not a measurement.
{"formula": "Eu(CH3ON)2(HCO2)3", "space_group": "C2", "property": "refractive index and optical absorption", "method": {"name": "r²SCAN by independent particles, moved to HSE06's gap, without excitons, local fields, phonons or spin–orbit coupling", "program": "dft", "known_error": "We have no test on magnets, and in our tests on 54 other crystals with direct gaps over 1.2 eV, it missed the refractive index measured below the gap by 3% on average."}, "notes": ["Spin–orbit coupling, which is left out, splits a partly filled f shell, and may change the gap and this spectrum markedly.", "The onsets share the error of HSE06's gap. We have no test on trivalent europium, whose empty 4f level may set the gap, and in our tests on three chalcogenides of divalent europium, whose gaps start from 4f levels, HSE06 was 1 to 1.5 eV narrower than the measured gap.", "Coordinates of k are in the reciprocal axes of the conventional cell.", "The remaining notes are on the crystal's structure and ground state.", "r²SCAN puts Eu's filled 4f levels too high, which narrows the gap of a compound of divalent Eu or closes it, and its volume can be 5% too small. It also binds trivalent Eu too weakly, by about 0.6 eV for each Eu atom beyond its usual error, in our test against measurement.", "Beside the open 4f shell of trivalent Ce, Eu or Yb, the gap in r²SCAN usually opens at the 4f levels, and was 4 to 8 times too narrow in our tests on five oxides.", "r²SCAN can choose the wrong magnetic order, or give one to a crystal that really has none."], "caution": "Some of these results are doubtful; see the notes after them.", "structure": {"cell": {"a": 11.521, "b": 7.176, "c": 6.582, "beta": 108.89}, "sites": [["N", "4c", 0.1499, 0, 0.9699], ["H", "2a", 0, 0.5902, 0], ["H", "4c", 0.0132, 0.9682, 0.6871], ["H", "4c", 0.123, 0.1345, 0.9692], ["H", "4c", 0.1941, 0.1663, 0.3824], ["H", "4c", 0.2172, 0.9455, 0.0975], ["Eu", "2b", 0, 0.5179, 0.5], ["C", "2a", 0, 0.4378, 0], ["C", "4c", 0.0892, 0.8959, 0.8057], ["C", "4c", 0.2435, 0.2309, 0.5386], ["O", "4c", 0.0052, 0.3554, 0.8338], ["O", "4c", 0.1129, 0.7297, 0.7813], ["O", "4c", 0.1453, 0.6953, 0.3754], ["O", "4c", 0.182, 0.3367, 0.6182]], "relaxed_in": "r²SCAN", "starting_structure": "a measured one from the Crystallography Open Database"}, "values": {"refractive_index_at_long_wavelengths": 1.59, "electronic_permittivity": 2.53, "refractive_index_at_589_nm": 1.62, "refractive_index_at_589_nm_by_polarisation": {"at 9° from c": 1.61, "along b": 1.62, "nearly perpendicular to the bc plane": 1.63}, "birefringence_at_long_wavelengths": 0.018, "birefringence_at_589_nm": 0.022, "abbe_number": 20, "onset_of_direct_absorption_at_1_per_μm_eV": 3.17, "onset_above_band_gap_eV": 0.01, "onset_of_direct_absorption_at_10_per_μm_eV": 3.35, "direct_absorption_at_589_nm_per_μm": 0, "efficiency_of_an_ideal_solar_cell_0.5_μm_thick_by_direct_absorption_percent": 2.9}, "ground_state": {"method": "r²SCAN", "program": "dft", "energy_above_hull_meV_per_atom": 128, "magnetic_order": "ferromagnetic", "kind_of_order_is_decided_in_this_method": false}, "notes_on_the_results": {"notes": ["Every transition is moved up by 2.52 eV, which makes the least direct gap 3.16 eV, as in HSE06. That is also its band gap.", "The transition across r²SCAN's least direct gap, at the zone-boundary point k = (1, 0, −0.5), is forbidden or nearly so: its Kane energy 2|p|²/m is under 0.01 eV. No transition at that point up to 3.0 eV higher has a mean Kane energy of 1 eV.", "The polarisations' onsets lie close together: their spread, from where one reaches 1 per μm to where all do, is 0.06 eV.", "Up to 10 eV, the mean ε₂, smoothed by 0.1 eV, has peaks of 0.84 at 3.7 eV and 2.8 at 8.8 eV.", "Sunlight (AM1.5G) offers 1.2 mA/cm² above the band gap of 3.16 eV, of which a film 500 nm thick on a mirror, with no reflection at its front, absorbs 1.1. With only the radiative loss of a perfect absorber with that gap, a film's efficiency would be 2.9%. That is as uncertain as the absorption near the edge.", "The shift exceeds the gap that it corrects, so the strength of the absorption near the edge is uncertain. Where that absorption is strong, the index is uncertain too, even at long wavelengths. In a magnet one shift for all transitions is crude, and those within an ion's own shell, which colour many such crystals, are missing. r²SCAN misplaces the f levels of Eu, so the transitions from or to them are unreliable.", "The remaining notes are on the crystal's structure and ground state.", "Its Eu has a moment of about 6 μB, which marks it as trivalent, or nearly so. The real trivalent ion has no moment in its ground state, since its orbital moment, which is left out here, cancels its spin. r²SCAN also puts its one empty majority-spin 4f level at or just above the Fermi level, which closes any real gap or makes it far too narrow.", "The magnetic order is undecided, since the lowest states are too close to rank with confidence.", "The gap depends on the order: in r²SCAN and on the same k-points, another state, with opposed spins and no net moment, has a gap that is 0.06 eV wider."]}, "run_times": {"this_property": ["HSE06 single point with band energies (25 atoms, 30 k-points, bands at 5 k-points, spin-polarised): 62 s on 16 vCPUs (AMD EPYC).", "r²SCAN single point with independent-particle optics (25 atoms, 160 k-points, 80-point k-mesh for the optics, 129 bands, k·p interpolation between the k-points, spin-polarised): 64 s on 16 vCPUs (AMD EPYC).", "r²SCAN single point with independent-particle optics (25 atoms, 160 k-points, 1 k-point for the optics, 43 empty bands, spin-polarised): 71 s on 16 vCPUs (AMD EPYC).", "Together these used 53 vCPU-minutes."]}}